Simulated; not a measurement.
{"formula": "MgSnAs2", "space_group": "I-42d", "property": "point defect", "of": {"defect": "Li on Mg's site"}, "method": {"name": "DD-RSH-CAM supercell at one k-point, with the atoms held where r²SCAN+rVV10 left them after a search in PBEsol, and corrected for its size", "program": "VASP 6.6.1, with our DFT code for the band gap and the permittivities, and pydefect 0.10.1 for the correction", "known_error": "Four deep acceptors' levels were 0.4 to 1.2 eV deeper than measured."}, "notes": ["Charges from +1 to −1 were calculated, in a supercell of 48 atoms whose images lie 11.3 Å apart. There, at one mean-value k-point, away from Γ, VASP relaxed six defect structures with PBEsol, and then, with r²SCAN+rVV10, the best at each charge that the defect held. A relaxation stops, often at its first step in the second functional, once it is predicted to gain under 4 meV more in the first or 8 meV in the second, and that gain is counted. One that runs out of steps may have up to 50 meV left. The size correction (after Kumagai and Oba) uses a static permittivity of 11.7 to 12.5 by axis.", "Only the nearest neighbours are listed, so longer bonds may be left out."], "caution": "Some of these results are doubtful; see the notes after them.", "structure": {"cell": {"a": 6.072, "c": 11.871}, "sites": [["Mg", "4a", 0, 0, 0], ["Sn", "4b", 0, 0, 0.5], ["As", "8d", 0.2499, 0.25, 0.125]], "relaxed_in": "r²SCAN+rVV10", "starting_structure": "a calculated one from the Materials Project"}, "values": {"host_band_gap_eV": 1.46, "stable_charges": [0, -1], "transition_levels": [{"charges": "0/-1", "above_valence_band_eV": null, "below_conduction_band_eV": null}]}, "ground_state": {"method": "r²SCAN+rVV10", "program": "our DFT code", "energy_above_hull_meV_per_atom": 0, "magnetic_order": "none"}, "notes_on_the_results": {"notes": ["VASP then ran DD-RSH-CAM on two of the defect's structures and on the perfect cell, with the atoms held. Those are the states that were stable in r²SCAN or might become so, and the hybrid hasn't tested any other charge. The valence-band top is the perfect cell's highest level, moved by r²SCAN's step from its k-point to the true top, and the gap of 1.5 eV is DD-RSH-CAM's by our DFT code. These values leave out spin–orbit coupling, which narrows the ground state's gap by 0.07 eV. DD-RSH-CAM's share of exact exchange falls from 100% at short range to 10% at long range, which is the inverse of the crystal's electronic permittivity, and is half way between at 0.4 Å.", "A carrier is widely spread in the hybrid. In so small a cell its exchange with itself and the size correction then make its level too deep, so that isn't settled. In our tests such acceptors came out 0.15 to 0.35 eV deeper than measured.", "As the Fermi level rises through the gap, the defect's charge goes from 0 to −1. (0/−1) isn't settled, and came out 0.22 eV above the valence-band top and 1.25 eV below the conduction-band bottom. No positive state was found to be stable in the gap.", "Counting from the valence-band top, the study from r²SCAN+rVV10's energies, in HSE06's gap of 1.3 eV, has (0/−1) shallow, about 0.031 eV from the valence-band top by a hydrogen-like model.", "At a charge of −1, it has 4 As at 2.50 Å, where Mg had 4 As at 2.61 Å. At a charge of 0, with one unpaired electron and 42% of the atoms' spin on six As, it has 4 As at 2.50 Å, where Mg had 4 As at 2.61 Å.", "At a charge of 0 a carrier has a wide orbital, which in so small a cell gains up to 0.18 eV too much by exchange with itself, so it may be bound that much less.", "The remaining notes are on the crystal's structure and ground state.", "At its size, the gap in r²SCAN+rVV10 is typically 20 to 40% too narrow, by our tests, and can be under half the real one."]}, "run_times": {"this_property": ["Our DFT code, r²SCAN DFPT permittivity and Born charges with their ground state (8 atoms, 5×5×5 k-mesh, 9×9×9 k-mesh for the density and further k-points of its own for the field's response): 2.4 min on 4 vCPUs (Intel Xeon 6975P-C).", "Our DFT code, RPA@r²SCAN dielectric matrix at one q-point with its ground state (8 atoms, 4 k-points, 913 empty bands, 150 eV screening cutoff): 28 s on 16 vCPUs (Intel Xeon).", "Our DFT code, DD-RSH-CAM single point (8 atoms, 75 k-points): 52 s on 16 vCPUs (Intel Xeon).", "Our DFT code, DD-RSH-CAM's screened stand-in single point with band energies (8 atoms, 75 k-points, bands at 2 k-points): 77 s on 16 vCPUs (AMD EPYC).", "Our DFT code, r²SCAN single point, 2 runs (8 atoms): 5 s (75 k-points) and 12 s (200 k-points) on 4 vCPUs.", "Our DFT code, r²SCAN single point with band energies, 3 runs (8 atoms): from 8 s (5×5×5 k-mesh, bands at 4 k-points) to 23 s (75 k-points, bands at 49 k-points) on 4 vCPUs, summing to 48 s.", "Our DFT code, HSE06 single point with band energies (8 atoms, 75 k-points, bands at 2 k-points): 52 s on 16 vCPUs (AMD EPYC).", "Our DFT code, r²SCAN DFPT Γ-point phonons, permittivity and Born charges with their ground state (8 atoms, 5×5×5 k-mesh, 9×9×9 k-mesh for the density and further k-points of its own for the field's response): 73 s on 16 vCPUs (AMD EPYC).", "pydefect, finite-size charge corrections, 6 runs: 2 to 3 s each on 4 vCPUs (AMD EPYC), summing to 14 s.", "Its runs, timed or not, include those on the perfect crystal, and the semilocal search for the defect's structures."]}}